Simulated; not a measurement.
{"formula": "Li2Pb2US6", "space_group": "C2/m", "property": "effective masses", "method": {"name": "r²SCAN+rVV10 without spin–orbit coupling or phonons, as the bare bands' conductivity masses, averaged over each edge's carriers at 300 K", "program": "The DFT code and BoltzTraP2 26.3.1"}, "notes": ["A carrier's mass is the harmonic mean over directions.", "The distance to the next band is the least at one k-point, among the states within 0.1 eV of the edge.", "A density-of-states mass gives the effective density of states at 300 K, and can lie under the conductivity mass where a band isn't parabolic.", "Values are capped at 50 mₑ. A heavier mass is only rough, and the interpolation's noise can make it far too light.", "In reality an actinide's 5f bands are much changed by spin–orbit coupling and by correlation, which are left out, so the figures for any edge that is made of them are only a rough guide.", "Coordinates of k are in the reciprocal axes of the conventional cell.", "The remaining notes are on the crystal's structure and ground state.", "Without spin–orbit coupling, the gap in r²SCAN+rVV10 of a compound of Pb, Bi or Po can be far wider than the real one, as it is in PbTe and Bi₂Te₃.", "With spin–orbit coupling a gap in r²SCAN+rVV10 is usually too narrow, so it needn't be nearer the real one than the gap without."], "caution": "Some of these results are doubtful; see the notes after them.", "structure": {"cell": {"a": 7.223, "b": 12.135, "c": 6.373, "beta": 107.47}, "sites": [["Li", "4g", 0, 0.1388, 0], ["Pb", "4h", 0, 0.3299, 0.5], ["U", "2c", 0, 0, 0.5], ["S", "4i", 0.2163, 0, 0.2546], ["S", "8j", 0.2109, 0.1516, 0.7441]], "relaxed_in": "r²SCAN+rVV10", "starting_structure": "a calculated one from the Alexandria database"}, "values": {"electron_mass_mₑ": "over 50", "electron_masses_by_direction_mₑ": {"at 4° from [10−1]": "over 50", "along b": "over 50", "at 4° from [101]": "over 50"}, "electron_density_of_states_mass_mₑ": 32, "effective_density_of_conduction_states_at_300_K_per_cm3": 4.5e+21, "conduction_bottom_at": "zone-boundary point k = (0.5, 0.5, 0)", "distance_to_the_next_conduction_band_eV": 0.25, "hole_mass_mₑ": 0.94, "hole_masses_by_direction_mₑ": {"along b": 0.6, "at 7° from a": 0.72, "at 7° from the normal to the ab plane": 7.9}, "hole_density_of_states_mass_mₑ": 4.0, "effective_density_of_valence_states_at_300_K_per_cm3": 2e+20, "valence_top_at": "zone-boundary point k = (0.5, 0.5, 0)", "distance_to_the_next_valence_band_eV": 0.3}, "ground_state": {"method": "r²SCAN+rVV10", "program": "dft", "energy_above_hull_meV_per_atom": 60, "magnetic_order": "none"}, "notes_on_the_results": {"notes": ["Electrons, whose edge lies at the zone-boundary point k = (0.5, 0.5, 0): 170 mₑ at 4° from [10−1], 430 along b and 660 at 4° from [101], with a harmonic mean of 300. Their density-of-states mass, with all bands and valleys, is 31.7 mₑ. At the edge's own wavevector, the next band lies 0.27 eV higher. Among the states within 0.1 eV of the edge, that vertical distance falls to about 0.25 eV.", "HSE06 puts the valence top near k = (0.02, 0, 0.36), so the holes' masses may differ from these.", "The gap of these bands, 1.04 eV, is well under HSE06's with spin–orbit coupling, 1.80, so their edges may be other states than the real ones, or have other shapes."], "on_the_method": {"known_error": "We have no test on bands as narrow as its electrons', whose masses depend strongly on the functional, and whose real carriers often hop as small polarons."}}, "run_times": {"this_property": ["r²SCAN+rVV10 single point with band energies, 6 runs (11 atoms, 36 k-points): from 8 s (bands at 64 k-points) to 14 s (bands at 320 k-points) on 16 vCPUs (AMD EPYC), summing to 67 s.", "r²SCAN+rVV10 single point with band energies (11 atoms, 36 k-points, bands at 1 k-point): 14 s on 4 vCPUs (AMD EPYC).", "BoltzTraP2, band interpolation and Boltzmann transport (11 atoms, 6 bands, 752 irreducible k-points): 28 s on 4 vCPUs (Intel Xeon).", "Together these used 21 vCPU-minutes."]}}